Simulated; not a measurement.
{"material": "A free film of polar orthorhombic (Pca2₁) ZrO2 with (100) faces, 6 layers of cations thick, in a 1×2 cell, at its crystal's own lattice, bare, doped with 1 × (2 Sc for Zr and 1 O vacancy) in the cell", "series": ["A free film of polar orthorhombic (Pca2₁) ZrO2 with (100) faces, 6 layers of cations thick, in a 1×2 cell, at its crystal's own lattice, bare, doped with 1 × (a dopant's neutral group) in the cell. What changes is the dopant.", "A free film of ZrO2, 6 layers of cations thick, with 4 in each, at its crystal's own lattice, doped with 1 × (2 Sc for Zr and 1 O vacancy) in the cell. What changes is the phase and its face.", "A free film of a compound in the phase polar orthorhombic (Pca2₁) with (100) faces, 6 layers of cations thick, in a 1×2 cell, at its crystal's own lattice, bare, doped with 1 × (2 Sc for the host's cation and 1 O vacancy) in the cell. What changes is the compound."], "method": "Plane-wave PAW DFT in VASP 6.6.1, with static nuclei and a 600 eV cutoff, on a neutral periodic film of Zr22Sc2O47 with 14 Å of vacuum and a dipole correction. It was cut from the crystal's r²SCAN+rVV10 structure (indexed on a cell of 5.273, 5.062 and 5.085 Å at 90.0°, 90.0° and 90.0°), with a face of 5.062 × 10.169 Å at 90.0°. Energies are on a 2×1 k-mesh that is shifted off Γ. Levels are on a 2×1 one with Γ, which can miss a band's edge, and so are HSE06's energies, as differences from r²SCAN+rVV10's. One-shot HSE06 is HSE06's energy and levels on r²SCAN+rVV10's orbitals, without self-consistency. There is no vibrational energy, substrate or electrode. The cell has 24 cation sites, 4 in each layer, so the dopants aren't dilute. At each depth the learned potential PET-MAD, with an electrostatic term of ours, searched their sites and surroundings, from the undoped film's r²SCAN+rVV10 structure. The dopants stay in the named layers of cations, or for an anion beside them, and anything that only balances their charge may lie about a layer further. The middle is only 2 layers under a face's, so it isn't the bulk. It is both central layers, which dopants may share, so the sign of the vacuum's step there can depend on which the search took. r²SCAN+rVV10 relaxed the lowest few, with every atom free and steps from PET-MAD, and the other functionals' values are single points on the lowest that keeps the phase, or failing that the lowest. For the solution energy the undoped film takes up 2 cations of bixbyite Sc2O3 and gives off 2 cations of monoclinic ZrO2. By our own mark, a doped film keeps its phase if the bonds of the half of its cations that lie furthest from the dopants are, as vectors, within 0.16 Å of the undoped film's on average.", "known_errors": ["r²SCAN+rVV10's segregation energies, against 4 estimated from annealed surfaces (Y in ZrO2 and Al2O3, Ca in MgO and Mg in Al2O3): 143% off on average (our mark is 50%), and 3 are too large in size; 4 of 4 have the right sign. This missed our marks. Their trends across dopants, and the solution energies, are unchecked.", "The crystals' ionisation energies in HSE06, one-shot or self-consistent, against 9 from photoemission on oxides and GaN: 7% off on average (our mark is 10%), and 3 are too large in size; the changes between them are 71% off (mark 50%), and 24 of 27 go the right way. This missed our marks.", "A search with twice the effort, from another seed, found a lower form, by over 0.05 eV a cell, in 3 of 35 of the dopants' depths that keep their phase. The largest gain was 1.05 eV a cell, or 70% of their mean solution energy.", "In PBEsol, Quantum ESPRESSO's energies for each area differ from VASP's by 1.1% on average, in 82 of our bare films.", "On average over the 319 of our bare ZrO2 films that had both, one-shot HSE06 differs from self-consistent HSE06 by 0.2% in the energy for each area, +0.05 eV (+0.6%) in the ionisation energy and +0.12 eV (+2.4%) in the gap.", "A dopant's own empty level may be further off. One-shot gaps are wider than self-consistent ones by 10% in TiO2, 32% in CeO2, and within 5% of them in our other compounds that had both.", "A doped film often has several nearly tied forms, and which is lowest can change the vacuum's step by 1 eV, or as much as its whole size."], "doubts": ["Some of these results are doubtful; see the notes after them."], "thickness_at_the_crystal's_density_nm": 1.58, "segregation_energy_eV_per_Sc": {"about": "The film's energy with the dopants there, over that with them in its middle.", "in the top layer": {"r²SCAN+rVV10": -0.548, "r²SCAN": -0.497, "PBEsol": -0.545, "LDA": -0.654, "one-shot HSE06": -0.504, "methods_agree_on_the_sign": "yes"}, "in the second layer": {"r²SCAN+rVV10": -0.168, "r²SCAN": -0.131, "PBEsol": -0.194, "LDA": -0.247, "one-shot HSE06": -0.159, "methods_agree_on_the_sign": "yes"}}, "about_the_edges": "Against the vacuum beside each face. The film's own edges are its last filled and first empty levels, wherever in the film they lie.", "the_undoped_film's_own_edges_eV": {"r²SCAN+rVV10": {"top": {"ionisation_energy": 7.57, "electron_affinity": 3.57}, "bottom": {"ionisation_energy": 7.57, "electron_affinity": 3.57}, "gap": 4.01}, "one-shot HSE06": {"top": {"ionisation_energy": 8.34, "electron_affinity": 3.12}, "bottom": {"ionisation_energy": 8.34, "electron_affinity": 3.12}, "gap": 5.21}}, "about_the_sites": "Coordinations are Hoppe's effective ones, with their weighted bond lengths, and charges are Bader's. A vacancy's place is the undoped film's O site that is left over when the others are paired with the doped film's anions. Those often move so that two or more sites share the vacancy, and another of them, a few Å away, could then as well have been given.", "with_the_dopants": {"in the top layer": {"search": "PET-MAD relaxed 809 starts, of which 86 left the phase, and r²SCAN+rVV10 relaxed 4. Of PET-MAD's starts, 13 came from the forms that like dopants or hosts take. The others ended -0.27 (out of the phase), +0.00 and +0.20 eV from this one.", "r²SCAN+rVV10_change_in_the_bonds_far_from_them_A": 0.01, "that_change_in_each_layer_from_the_top_A": [0.53, 0.11, 0.04, 0.01, 0.01, 0.01], "solution_energy_eV_per_Sc": {"r²SCAN+rVV10": 0.068, "r²SCAN": 0.089, "PBEsol": -0.04, "LDA": -0.139, "one-shot HSE06": 0.054, "methods_agree_on_the_sign": "no"}, "change_from_the_undoped_film_in_the_top's_vacuum_over_the_bottom's_eV": {"r²SCAN+rVV10": -0.27, "r²SCAN": -0.28, "PBEsol": -0.28, "LDA": -0.27}, "the_film's_own_edges_eV": {"r²SCAN+rVV10": {"top": {"ionisation_energy": 7.31, "electron_affinity": 3.3}, "bottom": {"ionisation_energy": 7.58, "electron_affinity": 3.57}, "gap": 4.01}, "one-shot HSE06": {"top": {"ionisation_energy": 8.08, "electron_affinity": 2.85}, "bottom": {"ionisation_energy": 8.35, "electron_affinity": 3.12}, "gap": 5.22}}, "r²SCAN+rVV10_sites": [{"what": "Sc", "depth_under_the_top_layer_A": 0.18, "coordination": 4.3, "bond_A": 2.009, "bader_charge_e": 2.05}, {"what": "Sc", "depth_under_the_top_layer_A": 0.04, "distances_to_those_before_A": [3.73], "coordination": 3.9, "bond_A": 1.967, "bader_charge_e": 2.02}, {"what": "O vacancy", "depth_under_the_top_layer_A": -1.15, "distances_to_those_before_A": [2.43, 2.79]}]}, "in the second layer": {"search": "PET-MAD relaxed 856 starts, of which 256 left the phase, and r²SCAN+rVV10 relaxed 3. Of PET-MAD's starts, 13 came from the forms that like dopants or hosts take. The others ended +0.17 and +0.35 eV from this one.", "r²SCAN+rVV10_change_in_the_bonds_far_from_them_A": 0.02, "that_change_in_each_layer_from_the_top_A": [0.57, 0.38, 0.12, 0.04, 0.02, 0.01], "solution_energy_eV_per_Sc": {"r²SCAN+rVV10": 0.448, "r²SCAN": 0.455, "PBEsol": 0.311, "LDA": 0.268, "one-shot HSE06": 0.4, "methods_agree_on_the_sign": "yes"}, "change_from_the_undoped_film_in_the_top's_vacuum_over_the_bottom's_eV": {"r²SCAN+rVV10": 0.09, "r²SCAN": 0.09, "PBEsol": 0.07, "LDA": 0.08}, "the_film's_own_edges_eV": {"r²SCAN+rVV10": {"top": {"ionisation_energy": 7.68, "electron_affinity": 3.67}, "bottom": {"ionisation_energy": 7.58, "electron_affinity": 3.57}, "gap": 4.01}, "one-shot HSE06": {"top": {"ionisation_energy": 8.45, "electron_affinity": 3.22}, "bottom": {"ionisation_energy": 8.35, "electron_affinity": 3.12}, "gap": 5.23}}, "r²SCAN+rVV10_sites": [{"what": "Sc", "depth_under_the_top_layer_A": 2.61, "coordination": 5.5, "bond_A": 2.117, "bader_charge_e": 2.11}, {"what": "Sc", "depth_under_the_top_layer_A": 2.72, "distances_to_those_before_A": [3.57], "coordination": 5.3, "bond_A": 2.057, "bader_charge_e": 2.08}, {"what": "O vacancy", "depth_under_the_top_layer_A": -1.2, "distances_to_those_before_A": [4.13, 4.39]}]}, "in the middle": {"search": "PET-MAD relaxed 912 starts, of which 489 left the phase, and r²SCAN+rVV10 relaxed 4. Of PET-MAD's starts, 15 came from the forms that like dopants or hosts take. The others ended -0.01 (out of the phase), +0.07 and +0.24 eV from this one.", "r²SCAN+rVV10_change_in_the_bonds_far_from_them_A": 0.14, "that_change_in_each_layer_from_the_top_A": [0.04, 0.05, 0.12, 0.42, 0.43, 0.35], "solution_energy_eV_per_Sc": {"r²SCAN+rVV10": 0.616, "r²SCAN": 0.586, "PBEsol": 0.505, "LDA": 0.515, "one-shot HSE06": 0.558, "methods_agree_on_the_sign": "yes"}, "change_from_the_undoped_film_in_the_top's_vacuum_over_the_bottom's_eV": {"r²SCAN+rVV10": 0.2, "r²SCAN": 0.2, "PBEsol": 0.18, "LDA": 0.17}, "the_film's_own_edges_eV": {"r²SCAN+rVV10": {"top": {"ionisation_energy": 7.59, "electron_affinity": 3.75}, "bottom": {"ionisation_energy": 7.39, "electron_affinity": 3.55}, "gap": 3.84}, "one-shot HSE06": {"top": {"ionisation_energy": 8.36, "electron_affinity": 3.31}, "bottom": {"ionisation_energy": 8.15, "electron_affinity": 3.11}, "gap": 5.05}}, "r²SCAN+rVV10_sites": [{"what": "Sc", "depth_under_the_top_layer_A": 7.79, "coordination": 5.7, "bond_A": 2.105, "bader_charge_e": 2.1}, {"what": "Sc", "depth_under_the_top_layer_A": 7.73, "distances_to_those_before_A": [3.72], "coordination": 5.4, "bond_A": 2.087, "bader_charge_e": 2.08}, {"what": "O vacancy", "depth_under_the_top_layer_A": 9.04, "distances_to_those_before_A": [2.48, 2.24]}]}}, "r²SCAN+rVV10_structure_with_the_dopants_in_the_top_layer": {"cell_A": [[5.062, 0.0, 0.0], [0.0, 10.169, 0.0], [0.0, 0.0, 29.3]], "fractional_positions": {"O": "0.4610 0.0119 0.7614; 0.9457 0.7869 0.7602; 0.0373 0.2722 0.7565; 0.9511 0.5360 0.7018; 0.9435 0.0354 0.6990; 0.4835 0.7580 0.6893; 0.5059 0.2483 0.6879; 0.4870 0.4966 0.6761; 0.4695 0.0044 0.6704; 0.9787 0.7793 0.6667; 0.9945 0.2754 0.6635; 0.0643 0.5421 0.6111; 0.0587 0.0372 0.6082; 0.5448 0.7489 0.5972; 0.5453 0.2505 0.5959; 0.5413 0.4992 0.5854; 0.5361 0.9993 0.5832; 0.0660 0.7919 0.5715; 0.0682 0.2936 0.5714; 0.9493 0.5441 0.5200; 0.9497 0.0432 0.5187; 0.4749 0.7476 0.5063; 0.4776 0.2478 0.5054; 0.4771 0.4975 0.4948; 0.4776 0.9975 0.4936; 0.9505 0.2931 0.4809; 0.9482 0.7934 0.4808; 0.0636 0.5418 0.4292; 0.0629 0.0412 0.4283; 0.5374 0.7477 0.4164; 0.5379 0.2480 0.4159; 0.5354 0.4972 0.4026; 0.5348 0.9973 0.4020; 0.0623 0.2893 0.3909; 0.0620 0.7890 0.3908; 0.9640 0.5321 0.3372; 0.9649 0.0314 0.3367; 0.4870 0.7470 0.3278; 0.4878 0.2470 0.3275; 0.4883 0.4959 0.3080; 0.4890 0.9960 0.3076; 0.9701 0.2748 0.3007; 0.9687 0.7753 0.3005; 0.0088 0.5076 0.2443; 0.0094 0.0078 0.2439; 0.4995 0.7437 0.2388; 0.5007 0.2443 0.2386", "Zr": "0.7019 0.8979 0.7252; 0.2465 0.1378 0.7250; 0.7375 0.6195 0.6433; 0.7433 0.1214 0.6389; 0.2890 0.3777 0.6319; 0.2742 0.8719 0.6298; 0.2708 0.6211 0.5510; 0.2682 0.1233 0.5497; 0.7465 0.3716 0.5404; 0.7443 0.8718 0.5401; 0.7432 0.6220 0.4601; 0.7436 0.1219 0.4593; 0.2730 0.3714 0.4501; 0.2712 0.8713 0.4500; 0.2679 0.6227 0.3688; 0.2673 0.1228 0.3684; 0.7464 0.3713 0.3598; 0.7466 0.8713 0.3597; 0.7491 0.6253 0.2757; 0.7498 0.1254 0.2754; 0.2639 0.3699 0.2707; 0.2631 0.8700 0.2706", "Sc": "0.1622 0.6823 0.7202; 0.7962 0.3646 0.7151"}}, "notes_on_the_results": {"doubts": ["The film with the dopants in the top layer is only metastable. Another, in which the bonds far from them change by 0.39 Å, lies 0.27 eV a cell lower in r²SCAN+rVV10. No barrier towards the lower film was calculated, so this one may only rest on a shoulder on the way there.", "PET-MAD hasn't shown that the film with the dopants in the second layer returns to its phase with the host's own atoms put back, so its values may include a lasting rearrangement of the host.", "PET-MAD hasn't shown that the film with the dopants in the middle returns to its phase with the host's own atoms put back, so its values may include a lasting rearrangement of the host.", "With the dopants in the second layer, the O vacancy has ended at or partly at the top face, so the values there include its own segregation.", "With the dopants in the middle, the bonds of a face's layer change by 0.35 Å, though the film passes our mark, so the values that count from it include that rearrangement.", "The undoped film may have such a lower form too, whether or not its own record has found one, so this doesn't show that the dopants cause it."]}, "run_times": ["a crystal's r²SCAN+rVV10 relaxation in VASP, with steps from PET-MAD, 11 runs (12 to 40 atoms): 274 to 2,091 s each on 16 vCPUs (AMD EPYC, Intel Xeon).", "a search of the faces with the learned potential PET-MAD, 4 runs (36 to 72 atoms): 157 to 364 s each on 16 vCPUs (AMD EPYC, Intel Xeon).", "a film's r²SCAN+rVV10 relaxation in VASP, with steps from PET-MAD, 17 runs (36 to 72 atoms): 689 to 4,190 s each on 16 vCPUs (AMD EPYC, Intel Xeon).", "a crystal's r²SCAN+rVV10 relaxation in VASP, with steps from PET-MAD, 2 runs (12 atoms): 330 to 446 s each on 8 vCPUs (Intel Xeon).", "a search of the dopants' sites with the learned potential PET-MAD, 12 runs (71 atoms): 257 to 688 s each on 32 vCPUs (AMD EPYC, Intel Xeon).", "a search of the dopants' sites with the learned potential PET-MAD, 8 runs (71 atoms): 16 to 243 s each on 8 vCPUs (AMD EPYC, Intel Xeon).", "a film's single points in VASP, in r²SCAN+rVV10, r²SCAN, PBEsol and the LDA, with Bader's charges by critic2, 4 runs (71 to 72 atoms): 1,691 to 2,744 s each on 16 vCPUs (AMD EPYC, Intel Xeon).", "a film's one-shot HSE06 single point in VASP, after one in r²SCAN+rVV10, 4 runs (71 to 72 atoms): 901 to 1,255 s each on 16 vCPUs (AMD EPYC).", "a crystal's single points in VASP, in r²SCAN+rVV10, r²SCAN, PBEsol and the LDA, with Bader's charges by critic2 (24 atoms): 497 s on 8 vCPUs (AMD EPYC).", "a crystal's one-shot HSE06 single point in VASP, after one in r²SCAN+rVV10, 2 runs (24 to 40 atoms): 267 to 729 s each on 16 vCPUs (AMD EPYC).", "a crystal's single points in VASP, in r²SCAN+rVV10, r²SCAN, PBEsol and the LDA, with Bader's charges by critic2, 2 runs (12 to 40 atoms): 179 to 1,396 s each on 16 vCPUs (AMD EPYC).", "a crystal's one-shot HSE06 single point in VASP, after one in r²SCAN+rVV10 (12 atoms): 197 s on 8 vCPUs (AMD EPYC)."]}